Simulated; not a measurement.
{"material": "Mo₀.₇₅W₀.₂₅S₂ on HfSSe", "family": "stacked monolayers of transition-metal dichalcogenides", "design": {"first": "HfSSe", "second": "Mo0.75W0.25S2"}, "what": "The band offsets of one monolayer on another. The barrier for an electron is the second sheet's conduction edge less the first's, and for a hole the first's valence edge less the second's. Where a sheet's two faces are of different elements, the one named last faces the other sheet. A polar sheet's free structure may be given either way up. No sheet's stability was tested. Structures are Cartesian, in Å.", "method": "Each free sheet is relaxed in r²SCAN+rVV10 within its structure type, after a rough relaxation in PBEsol. Its band edges against the vacuum are HSE06's, with r²SCAN's shift by spin–orbit coupling. A slightly strained common cell, relaxed in r²SCAN+rVV10, adds the dipole that joining makes. It stands for a twisted or incommensurate stack, on which the spacing and binding depend. The sheets' mixing of states and screening of each other are left out, as are excitons, and an alloy is one ordered cell. All is in VASP, without spin polarisation.", "check_against_measurements": {"summary": "Five measured barriers for electrons, all between dichalcogenides of Mo, W or Pt, were missed by 0.07 eV on average, and the difference between two that share a sheet by 0.13 eV, against 0.29 for predicting no change. Three are differences of excitons' energies that neglect their binding, so are probably too small (Baranowski 2017, Catanzaro 2023, Zhao 2024), one is converted from a valence offset (Li 2021, with Goryca 2019's gaps), and the only one from tunnelling spectra was missed by 0.26 eV (Zhang 2025). No polar sheet, no sheet of Zr, Hf or Pd, and no gap or binding energy was checked.", "properties": {"barrier for electrons": {"bar": "missed, with only five measured junctions and four independent changes, where it asks for six of each (their error in a change was 0.13 eV, against 0.29 for predicting none)", "least_change_taken_as_resolved": "0.3 eV"}}, "failed": {"barrier for holes": "an error in a change of 1.12 eV, against a bar of 0.35 and 1.07 for predicting no change, mostly through three doubtful measurements among nine"}}, "caution": "Some of these results are doubtful; see the notes after them.", "first": {"name": "HfSSe", "formula": "HfSeS", "structure_type": "octahedra, like CdI₂", "edges_against_the_facing_vacuum_eV": {"r2SCAN": {"valence": -6.143, "conduction": -4.984}, "HSE06": {"valence": -6.394, "conduction": -4.838}, "HSE06_with_spin_orbit_shift": {"valence": -6.246, "conduction": -4.835}}, "edges_in_this_cell's_zone": ["Γ", "M"], "gap_eV": 1.411, "least_direct_gap_eV": 2.289, "vacuum_rise_from_far_to_facing_side_eV": 0.069, "before_relaxing": {"symbols": ["S", "Hf", "Se"], "cell": [[3.6465, 0.0, 0.0], [-1.82325, 3.157962, 0.0], [0.0, 0.0, 17.129279]], "positions": [[-0.0, 2.105308, 7.0], [0.0, 0.0, 8.438812], [1.82325, 1.052654, 10.129279]]}, "relaxed": {"symbols": ["S", "Hf", "Se"], "cell": [[3.689182, 0.0, 0.0], [-1.844591, 3.194925, 0.0], [0.0, 0.0, 16.992775]], "positions": [[-0.0, 2.12995, 7.0], [-0.0, 0.0, 8.385896], [1.844591, 1.064975, 9.992775]]}}, "second": {"name": "Mo0.75W0.25S2", "formula": "Mo3WS8", "structure_type": "trigonal prisms, with the metals ordered in a 2×2 cell", "edges_against_the_facing_vacuum_eV": {"r2SCAN": {"valence": -6.063, "conduction": -4.268}, "HSE06": {"valence": -6.303, "conduction": -4.122}, "HSE06_with_spin_orbit_shift": {"valence": -6.196, "conduction": -4.132}}, "edges_in_this_cell's_zone": ["K", "K"], "gap_eV": 2.064, "least_direct_gap_eV": 2.064, "vacuum_rise_from_far_to_facing_side_eV": 0.0, "before_relaxing": {"symbols": ["S", "Mo", "S", "S", "Mo", "S", "S", "Mo", "S", "S", "W", "S"], "cell": [[6.3142, 0.0, 0.0], [-3.1571, 5.468258, 0.0], [0.0, 0.0, 17.153204]], "positions": [[-0.0, 1.822753, 7.0], [0.0, 0.0, 8.576602], [-0.0, 1.822753, 10.153204], [-1.57855, 4.556881, 7.0], [-1.57855, 2.734129, 8.576602], [-1.57855, 4.556881, 10.153204], [3.1571, 1.822753, 7.0], [3.1571, 0.0, 8.576602], [3.1571, 1.822753, 10.153204], [1.57855, 4.556881, 7.0], [1.57855, 2.734129, 8.576602], [1.57855, 4.556881, 10.153204]]}, "relaxed": {"symbols": ["S", "Mo", "S", "S", "Mo", "S", "S", "Mo", "S", "S", "W", "S"], "cell": [[6.349669, 0.0, 0.0], [-3.174834, 5.498974, 0.0], [0.0, 0.0, 17.115936]], "positions": [[0.002438, 1.834399, 7.001207], [-3.170105, 5.496244, 8.557968], [0.002438, 1.834399, 10.114729], [-1.587417, 4.582479, 7.0], [-1.587417, 2.754948, 8.557968], [-1.587417, 4.582479, 10.115936], [3.172396, 1.834399, 7.001207], [-0.00473, 5.496244, 8.557968], [3.172396, 1.834399, 10.114729], [1.587417, 4.579663, 7.001207], [1.587417, 2.749487, 8.557968], [1.587417, 4.579663, 10.114729]]}}, "alignment": "type II, with electrons in HfSSe and holes in Mo₀.₇₅W₀.₂₅S₂, 1.37 eV apart", "barriers_from_first_into_second_eV": {"electron": 0.689, "hole": -0.036}, "stack": {"principal_strains": [[-0.0224, -0.0224], [0.024, 0.024]], "spacing_A": 3.394, "rigid_binding_meV_per_A2": 15.91, "rise_of_second_sheet_by_the_dipole_eV": -0.014, "before_relaxing": {"symbols": ["S", "Hf", "Se", "S", "Hf", "Se", "S", "Hf", "Se", "S", "Hf", "Se", "S", "Hf", "Se", "S", "Hf", "Se", "S", "Hf", "Se", "S", "Hf", "Se", "S", "Hf", "Se", "S", "Hf", "Se", "S", "Hf", "Se", "S", "Hf", "Se", "S", "Hf", "Se", "S", "Mo", "S", "S", "Mo", "S", "S", "Mo", "S", "S", "W", "S", "S", "Mo", "S", "S", "Mo", "S", "S", "Mo", "S", "S", "W", "S", "S", "Mo", "S", "S", "Mo", "S", "S", "Mo", "S", "S", "W", "S", "S", "Mo", "S", "S", "Mo", "S", "S", "Mo", "S", "S", "W", "S"], "cell": [[13.003922, 0.0, 0.0], [6.501962, 11.261727, 0.0], [0.0, 0.0, 23.447711]], "positions": [[11.50347, 8.951629, 7.0], [10.003017, 10.395441, 8.385896], [9.502866, 8.374105, 9.992775], [15.004526, 8.085343, 7.0], [13.504073, 9.529154, 8.385896], [13.003922, 7.507818, 9.992775], [5.50166, 7.219056, 7.0], [17.005129, 8.662867, 8.385896], [16.504978, 6.641531, 9.992775], [9.002715, 6.352769, 7.0], [7.502263, 7.79658, 8.385896], [7.002112, 5.775245, 9.992775], [12.503771, 5.486482, 7.0], [11.003319, 6.930294, 8.385896], [10.503168, 4.908958, 9.992775], [3.000905, 4.620196, 7.0], [14.504375, 6.064007, 8.385896], [14.004224, 4.042671, 9.992775], [6.501961, 3.753909, 7.0], [5.001509, 5.19772, 8.385896], [4.501358, 3.176385, 9.992775], [10.003017, 2.887622, 7.0], [8.502564, 4.331434, 8.385896], [8.002413, 2.310098, 9.992775], [13.504073, 2.021336, 7.0], [12.00362, 3.465147, 8.385896], [11.503469, 1.443811, 9.992775], [4.001207, 1.155049, 7.0], [2.500754, 2.59886, 8.385896], [2.000603, 0.577524, 9.992775], [7.502262, 0.288762, 7.0], [6.00181, 1.732573, 8.385896], [12.003621, 10.972965, 9.992775], [17.50528, 10.684203, 7.0], [9.502866, 0.866287, 8.385896], [15.504677, 10.106678, 9.992775], [8.002414, 9.817916, 7.0], [0.0, 0.0, 8.385896], [6.001811, 9.240392, 9.992775], [5.186471, 4.859504, 16.446504], [10.0581, 5.798068, 14.889743], [5.186471, 4.859504, 13.332982], [8.437452, 4.862386, 16.447711], [6.816804, 5.798068, 14.889743], [8.437452, 4.862386, 13.331775], [3.563477, 2.048396, 16.446504], [8.437452, 2.991025, 14.889743], [3.563477, 2.048396, 13.332982], [6.809465, 2.048397, 16.446504], [5.186471, 2.985432, 14.889743], [6.809465, 2.048397, 13.332982], [11.688432, 4.859504, 16.446504], [16.56006, 5.798068, 14.889743], [11.688432, 4.859504, 13.332982], [14.939413, 4.862386, 16.447711], [13.318765, 5.798068, 14.889743], [14.939413, 4.862386, 13.331775], [10.065438, 2.048396, 16.446504], [14.939413, 2.991025, 14.889743], [10.065438, 2.048396, 13.332982], [13.311425, 2.048397, 16.446504], [11.688432, 2.985432, 14.889743], [13.311425, 2.048397, 13.332982], [8.437452, 10.490367, 16.446504], [13.30908, 11.428931, 14.889743], [8.437452, 10.490367, 13.332982], [11.688433, 10.49325, 16.447711], [10.067785, 11.428931, 14.889743], [11.688433, 10.49325, 13.331775], [6.814458, 7.67926, 16.446504], [11.688433, 8.621888, 14.889743], [6.814458, 7.67926, 13.332982], [10.060446, 7.67926, 16.446504], [8.437452, 8.616296, 14.889743], [10.060446, 7.67926, 13.332982], [14.939413, 10.490367, 16.446504], [19.811041, 11.428931, 14.889743], [14.939413, 10.490367, 13.332982], [18.190394, 10.49325, 16.447711], [16.569746, 11.428931, 14.889743], [18.190394, 10.49325, 13.331775], [13.316419, 7.67926, 16.446504], [18.190394, 8.621888, 14.889743], [13.316419, 7.67926, 13.332982], [16.562406, 7.67926, 16.446504], [14.939413, 8.616296, 14.889743], [16.562406, 7.67926, 13.332982]]}, "relaxed": {"symbols": ["S", "Hf", "Se", "S", "Hf", "Se", "S", "Hf", "Se", "S", "Hf", "Se", "S", "Hf", "Se", "S", "Hf", "Se", "S", "Hf", "Se", "S", "Hf", "Se", "S", "Hf", "Se", "S", "Hf", "Se", "S", "Hf", "Se", "S", "Hf", "Se", "S", "Hf", "Se", "S", "Mo", "S", "S", "Mo", "S", "S", "Mo", "S", "S", "W", "S", "S", "Mo", "S", "S", "Mo", "S", "S", "Mo", "S", "S", "W", "S", "S", "Mo", "S", "S", "Mo", "S", "S", "Mo", "S", "S", "W", "S", "S", "Mo", "S", "S", "Mo", "S", "S", "Mo", "S", "S", "W", "S"], "cell": [[13.003922, 0.0, 0.0], [6.501962, 11.261727, 0.0], [0.0, 0.0, 23.527076]], "positions": [[11.502852, 8.950944, 7.000096], [10.001905, 10.395736, 8.423118], [9.499342, 8.378524, 10.059567], [15.003722, 8.085448, 7.000024], [13.503917, 9.529717, 8.422544], [13.000849, 7.50659, 10.053319], [5.501781, 7.218543, 7.0004], [17.006227, 8.663392, 8.422955], [16.504463, 6.636908, 10.060901], [9.00199, 6.354705, 7.00024], [7.501685, 7.796575, 8.423647], [7.000862, 5.77538, 10.065821], [12.504081, 5.486271, 7.000076], [11.002746, 6.929294, 8.423003], [10.499185, 4.909336, 10.062697], [2.998918, 4.618788, 7.000337], [14.505211, 6.063716, 8.423419], [14.001136, 4.040445, 10.064079], [6.502084, 3.754238, 7.000599], [5.001667, 5.197703, 8.423063], [4.50359, 3.177459, 10.064699], [10.003025, 2.887702, 7.000556], [8.502099, 4.331792, 8.423126], [8.00599, 2.311687, 10.063029], [13.504211, 2.020176, 7.0002], [12.003772, 3.464632, 8.424574], [11.504714, 1.442596, 10.066107], [4.001299, 1.1564, 7.000545], [2.500581, 2.598812, 8.424805], [2.000862, 0.580826, 10.064668], [7.504907, 0.288559, 7.000369], [6.001694, 1.733703, 8.422839], [12.006175, 10.976862, 10.05554], [17.507282, 10.685356, 7.000064], [9.503459, 0.867264, 8.424181], [15.508893, 10.10402, 10.057204], [8.000847, 9.819299, 7.0], [3.5e-05, 0.000285, 8.425612], [6.002554, 9.239492, 10.065036], [5.186599, 4.856615, 16.521767], [10.057778, 5.795348, 14.989388], [5.186811, 4.857641, 13.452448], [8.438258, 4.86314, 16.523577], [6.81867, 5.796865, 14.987605], [8.438266, 4.861296, 13.449559], [3.563662, 2.048902, 16.521234], [8.436717, 2.992857, 14.987785], [3.56463, 2.04688, 13.453649], [6.807043, 2.050196, 16.521778], [5.184607, 2.985124, 14.98878], [6.802099, 2.049847, 13.456652], [11.688571, 4.855427, 16.522762], [3.556236, 5.798956, 14.98902], [11.692863, 4.856501, 13.456941], [14.941295, 4.862969, 16.524583], [13.322062, 5.796605, 14.991583], [14.943695, 4.866158, 13.453199], [10.066349, 2.049159, 16.520976], [1.935745, 2.992962, 14.986726], [10.064933, 2.050816, 13.452837], [13.309434, 2.049162, 16.519702], [11.688642, 2.983927, 14.987267], [13.309903, 2.049866, 13.4508], [8.436566, 10.487177, 16.522112], [6.803947, 0.167189, 14.992639], [8.437429, 10.482773, 13.455351], [11.688675, 10.494451, 16.527076], [3.565642, 0.165407, 14.990187], [11.686272, 10.489384, 13.46221], [6.815258, 7.679404, 16.520986], [11.688517, 8.622236, 14.994097], [6.817562, 7.678853, 13.452153], [10.058022, 7.679309, 16.522854], [8.437475, 8.61391, 14.989453], [10.061505, 7.675873, 13.460452], [14.93961, 10.488252, 16.524857], [0.303849, 0.166584, 14.986245], [14.935034, 10.490091, 13.463554], [18.191887, 10.494945, 16.52355], [10.068902, 0.167754, 14.989057], [18.188574, 10.495651, 13.450492], [13.31778, 7.679306, 16.525083], [5.187668, 8.62525, 14.988009], [13.321633, 7.681938, 13.466891], [16.561614, 7.680548, 16.52244], [14.940151, 8.61748, 14.994327], [16.560029, 7.686306, 13.458788]]}}, "notes_on_the_results": {"warnings": ["One barrier is too near zero for this method to settle the type of alignment."]}, "run_times": ["r²SCAN+rVV10 relaxation of a free sheet in VASP, on 9×9 k-points (3 atoms): 1,118 s on 16 vCPUs (AMD EPYC).", "r²SCAN and HSE06 bands of a free sheet in VASP, on 12×12 k-points (3 atoms): 145 s on 16 vCPUs (Intel Xeon).", "r²SCAN bands of a free sheet with spin–orbit coupling in VASP, on 24×24 k-points (3 atoms): 318 s on 16 vCPUs (Intel Xeon).", "r²SCAN+rVV10 relaxation of a free sheet in VASP, on 5×5 k-points (12 atoms): 1,232 s on 16 vCPUs (AMD EPYC).", "r²SCAN and HSE06 bands of a free sheet in VASP, on 6×6 k-points (12 atoms): 206 s on 60 vCPUs (Intel Xeon).", "r²SCAN bands of a free sheet with spin–orbit coupling in VASP, on 6×6 k-points (12 atoms): 203 s on 60 vCPUs (Intel Xeon).", "r²SCAN+rVV10 search for the stack's spacing in VASP, on 2×2 k-points (87 atoms): 1,184 s on 60 vCPUs (Intel Xeon).", "r²SCAN+rVV10 relaxation of the stack in VASP, on 2×2 k-points (87 atoms): 1,310 s on 60 vCPUs (Intel Xeon).", "r²SCAN+rVV10 energy and dipole of the stack in VASP, on 2×2 k-points (87 atoms): 630 s on 60 vCPUs (Intel Xeon).", "r²SCAN+rVV10 energy and dipole of the stack's lower sheet in VASP, on 2×2 k-points (39 atoms): 1,147 s on 60 vCPUs (Intel Xeon).", "r²SCAN+rVV10 energy and dipole of the stack's upper sheet in VASP, on 2×2 k-points (48 atoms): 1,072 s on 60 vCPUs (Intel Xeon)."]}